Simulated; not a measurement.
{"material": "amorphous SiO₂/largely crystalline HfO₂ with an oxide layer of 75% Pr and 25% Ba", "family": "dipole layers between amorphous silica and largely crystalline hafnia", "design": {"dopant": "Ba", "codopant": "Pr", "share": 75}, "added_cations_1e14_per_cm2": {"Ba": 1.81, "Pr": 5.44}, "method": "Learned potentials made this structure. NEP89 quenched the two films, and PET-MAD relaxed them, and then, with every mass set to 25 u, melted the middle of the stack at 5000 K, held it at 3200 K for 4.5 ps, cooled it to 1400 K in 9 ps and then to 100 K, and relaxed it. r²SCAN in our DFT code at 500 eV (PAW, Γ point, dipole correction) then relaxed it for up to 12 steps, towards 0.12 eV/Å. Atoms tagged 0 stayed where the potentials put them, and those tagged 2 moved as one body. The undoped stacks' and crystalline oxides' values were calculated beforehand in our DFT code, with the same PAW files. A threshold shift is the vacuum step of a blank, which is the same stack with a layer of HfO₂, less this stack's. The learned potential is poor for open 4f shells, so it melted La in place of Pr, and only the DFT relaxation tells the two apart. There Pr is trivalent, with its 4f electrons held in the core, so their levels are left out of the gap.", "check_against_measurements": "This method missed its check: for six elements, differences between mean shifts were 0.32 V off, where 0.25 was allowed and predicting no change gives 0.44. That supports a large change's direction, and not its size. The other quantities are unchecked. No measured shift was compared for Ba. No measured shift was compared for Pr.", "limits": "There is no silicon channel, gate metal or fixed charge, and the layer was put at the interface by hand. The potentials have no explicit long-range electrostatics. PET-MAD's energies favour large dipoles more than r²SCAN's do, so it probably exaggerates differences between layers. The slab's free faces can set its gap. The melt's height is fixed by an assumed volume for each oxide, which the added thickness mostly repeats.", "note": "This is one small glass. Its step scatters from glass to glass by 0.6 to 1.2 V, depending on the layer, so only the mean of many is a prediction. A state's shares are as our DFT code divides it among the atoms, and another division would give other shares.", "caution": "Some of these results are doubtful; see the notes after them.", "zero_of_the_shifts": "The blank only adds HfO₂ to HfO₂, which should shift nothing, yet its vacuum step lies 0.26 ± 0.05 V from that of the stack with no layer, for an unknown cause. So the zero of these shifts is unsure by about that much, and those from the blank were mostly more negative than the measured ones.", "threshold_shift_of_all_cells_V": {"mean": -0.905, "standard_error": 0.081, "cells": 128, "mean_from_the_stack_with_no_layer": -0.641}, "r2SCAN": {"vacuum_step_hafnia_less_silica_eV": 0.319, "slab_gap_eV": 3.659, "highest_filled_state_shares": {"O": 0.9, "Si": 0.01, "Hf": 0.01, "Pr": 0.08, "Ba": 0.02}, "lowest_empty_state_shares": {"O": 0.7, "Si": 0.28, "Hf": 0.0, "Pr": 0.01, "Ba": 0.01}, "threshold_shift_V": -1.994, "largest_force_left_eV_per_angstrom": 0.092, "dopants": {"Ba": {"effective_coordination_number": 5.13, "oxygen_bond_angstrom": 2.644, "share_of_its_oxygens_on_Si": 0.5, "share_of_its_oxygens_on_Hf": 0.33}, "Pr": {"effective_coordination_number": 5.32, "oxygen_bond_angstrom": 2.388, "share_of_its_oxygens_on_Si": 0.44, "share_of_its_oxygens_on_Hf": 0.52}}, "Si_O_Si_bridges": 42, "oxygens_on_one_Si": 11, "O_O_bonds": 0}, "structure_from_the_learned_potentials": {"cell_angstrom": [10.5, 10.5, 30.0], "elements": "O O O Si O O O Si Si Si O O O O Si O O O O O O O O O O Si Si O O O Si Si O Si O O Si O O O Si Si Si O Si O O Si O O O O O O O O Si O Si O O Si Si O Si O Si Si O Si O O O Hf O O Hf O O Hf O O O Hf O O Hf Hf Hf O O Hf Hf O O O Hf Hf O O O O O O O Hf O Hf Hf Hf O O O O O O O Hf O O Hf O O Hf O Hf O O O Hf Hf O Hf O O O O O O O O Hf Hf O Pr O O O O O Pr O O Ba O Pr O Pr Pr Ba O O Pr", "tags": "1001110110101101100000101001101011100010000010100111001000101100001101112212211111121222211122112122221221111212122211112211211111112121122221211111111111111111111", "positions_angstrom": [[8.942, 1.267, 15.531], [8.244, 7.063, 5.327], [1.873, 1.411, 7.146], [1.204, 2.755, 14.229], [2.375, 2.236, 15.176], [2.62, 6.424, 10.306], [1.326, 9.439, 7.415], [6.732, 5.66, 10.871], [9.761, 2.75, 9.729], [7.905, 9.722, 8.622], [9.14, 9.898, 13.628], [9.821, 8.393, 6.605], [6.79, 6.911, 11.763], [0.094, 1.723, 13.621], [4.308, 3.884, 6.535], [2.77, 1.44, 11.443], [5.758, 2.98, 10.202], [9.495, 9.501, 8.952], [7.973, 9.884, 5.412], [5.726, 4.216, 5.812], [7.394, 2.097, 5.679], [3.8, 10.243, 7.64], [0.724, 10.217, 15.23], [7.485, 3.846, 7.728], [7.319, 5.86, 9.393], [7.238, 3.66, 6.116], [0.405, 1.994, 6.895], [0.578, 2.672, 10.656], [7.371, 4.344, 11.586], [1.698, 5.361, 7.882], [3.993, 6.9, 14.328], [2.68, 9.256, 8.263], [3.089, 3.8, 10.549], [3.518, 0.681, 10.241], [8.392, 2.154, 10.393], [7.784, 0.582, 7.741], [1.443, 4.853, 6.352], [3.001, 4.612, 5.841], [6.784, 2.045, 12.56], [8.394, 4.509, 5.337], [8.338, 4.94, 8.586], [3.43, 1.327, 7.536], [1.965, 6.646, 8.821], [0.536, 7.417, 8.878], [5.813, 9.339, 11.029], [4.382, 4.26, 8.139], [9.448, 4.326, 9.566], [0.031, 8.687, 8.008], [7.431, 8.528, 7.584], [2.53, 9.978, 9.736], [4.738, 8.118, 10.623], [6.29, 9.428, 12.532], [0.649, 3.451, 6.259], [0.347, 5.81, 5.548], [7.035, 9.531, 9.95], [4.195, 2.248, 6.448], [9.213, 5.822, 5.863], [9.158, 5.789, 7.49], [7.075, 2.752, 11.188], [9.852, 1.128, 6.015], [3.932, 6.547, 12.66], [2.008, 2.87, 11.348], [8.248, 0.815, 6.188], [3.086, 7.684, 8.202], [8.273, 8.459, 6.168], [10.147, 2.132, 8.291], [4.035, 6.739, 11.085], [4.483, 3.855, 9.707], [3.798, 1.894, 9.008], [9.979, 0.434, 14.533], [4.93, 0.183, 10.707], [5.032, 5.402, 10.506], [9.148, 1.034, 22.397], [5.225, 9.871, 23.098], [6.439, 7.998, 18.884], [3.951, 2.728, 24.296], [5.424, 6.191, 22.785], [8.555, 9.737, 20.47], [9.511, 7.847, 21.884], [4.448, 6.404, 19.177], [1.698, 8.851, 17.63], [0.819, 2.447, 20.896], [6.238, 0.71, 18.731], [2.844, 7.754, 24.042], [0.239, 4.194, 18.802], [1.056, 4.404, 22.603], [5.318, 2.658, 22.755], [7.778, 0.991, 23.934], [0.387, 6.4, 22.585], [7.708, 6.354, 16.905], [8.653, 4.06, 16.861], [8.124, 7.729, 20.094], [2.604, 4.407, 23.905], [3.405, 9.709, 24.491], [8.846, 3.893, 22.056], [7.184, 6.994, 21.748], [10.486, 2.602, 22.862], [1.835, 1.109, 19.734], [6.023, 8.14, 23.587], [6.873, 5.979, 24.283], [3.81, 4.311, 22.26], [6.338, 4.377, 22.378], [3.293, 5.578, 14.98], [8.738, 9.512, 23.896], [1.15, 8.349, 23.133], [1.282, 8.132, 19.295], [5.726, 2.552, 20.676], [7.239, 0.73, 20.488], [7.294, 4.12, 20.476], [7.999, 7.613, 23.457], [4.781, 9.085, 17.15], [9.147, 2.661, 24.415], [5.108, 6.058, 17.339], [1.473, 2.737, 24.468], [1.574, 6.163, 24.346], [1.128, 0.745, 22.927], [3.632, 0.581, 18.825], [6.22, 7.8, 16.647], [6.559, 3.659, 18.591], [5.534, 5.55, 20.486], [10.235, 9.841, 22.334], [3.878, 7.781, 22.384], [9.799, 7.594, 18.903], [6.494, 4.59, 16.841], [6.162, 0.048, 24.673], [9.505, 5.677, 17.886], [8.333, 5.637, 19.664], [2.993, 2.899, 19.575], [0.636, 6.095, 16.922], [4.922, 9.529, 19.129], [4.844, 2.381, 18.792], [5.726, 9.676, 20.966], [7.91, 4.305, 23.781], [0.974, 9.8, 20.464], [6.441, 0.93, 22.369], [1.128, 6.307, 20.708], [8.319, 2.324, 19.937], [6.672, 2.744, 24.264], [9.303, 6.037, 23.793], [3.828, 0.932, 22.42], [4.029, 6.019, 24.304], [1.602, 4.319, 20.258], [2.703, 1.128, 24.066], [2.807, 5.382, 18.934], [6.791, 0.452, 14.432], [3.162, 8.241, 14.621], [4.745, 0.819, 14.968], [3.487, 8.123, 19.596], [5.568, 7.042, 14.792], [7.358, 8.979, 15.619], [2.947, 10.349, 16.051], [0.472, 3.911, 15.063], [1.869, 3.434, 12.843], [0.696, 7.616, 14.976], [6.63, 3.859, 15.037], [8.772, 3.999, 14.211], [0.95, 1.37, 18.091], [7.812, 7.832, 13.584], [9.347, 2.106, 17.816], [4.5, 3.149, 13.923], [4.581, 3.336, 17.059], [9.208, 6.092, 13.861], [2.3, 4.418, 16.748]]}, "structure_after_r2SCAN": {"cell_angstrom": [10.5, 10.5, 30.0], "elements": "O O O Si O O O Si Si Si O O O O Si O O O O O O O O O O Si Si O O O Si Si O Si O O Si O O O Si Si Si O Si O O Si O O O O O O O O Si O Si O O Si Si O Si O Si Si O Si O O O Hf O O Hf O O Hf O O O Hf O O Hf Hf Hf O O Hf Hf O O O Hf Hf O O O O O O O Hf O Hf Hf Hf O O O O O O O Hf O O Hf O O Hf O Hf O O O Hf Hf O Hf O O O O O O O O Hf Hf O Pr O O O O O Pr O O Ba O Pr O Pr Pr Ba O O Pr", "tags": "1001110110101101100000101001101011100010000010100111001000101100001101112212211111121222211122112122221221111212122211112211211111112121122221211111111111111111111", "positions_angstrom": [[8.84, 1.297, 15.458], [8.244, 7.063, 5.327], [1.873, 1.411, 7.146], [1.111, 2.793, 14.203], [2.262, 2.252, 15.158], [2.616, 6.42, 10.294], [1.326, 9.439, 7.415], [6.733, 5.701, 10.852], [9.763, 2.756, 9.729], [7.905, 9.722, 8.622], [9.031, 9.92, 13.566], [9.821, 8.393, 6.605], [6.775, 6.974, 11.708], [-0.027, 1.802, 13.564], [4.308, 3.884, 6.535], [2.761, 1.447, 11.442], [5.76, 2.989, 10.198], [9.495, 9.501, 8.952], [7.973, 9.884, 5.412], [5.726, 4.216, 5.812], [7.394, 2.097, 5.679], [3.8, 10.243, 7.64], [0.652, 10.264, 15.098], [7.485, 3.846, 7.728], [7.314, 5.876, 9.365], [7.238, 3.66, 6.116], [0.405, 1.994, 6.895], [0.588, 2.677, 10.632], [7.381, 4.382, 11.55], [1.698, 5.361, 7.882], [3.908, 6.972, 14.291], [2.68, 9.256, 8.263], [3.09, 3.806, 10.544], [3.504, 0.688, 10.238], [8.386, 2.175, 10.382], [7.784, 0.582, 7.741], [1.443, 4.853, 6.352], [3.001, 4.612, 5.841], [6.822, 2.104, 12.578], [8.394, 4.509, 5.337], [8.338, 4.94, 8.586], [3.43, 1.327, 7.536], [1.965, 6.646, 8.821], [0.536, 7.417, 8.878], [5.793, 9.34, 11.014], [4.382, 4.26, 8.139], [9.457, 4.333, 9.554], [0.031, 8.687, 8.008], [7.431, 8.528, 7.584], [2.514, 9.986, 9.727], [4.713, 8.135, 10.584], [6.231, 9.461, 12.524], [0.649, 3.451, 6.259], [0.347, 5.81, 5.548], [7.026, 9.528, 9.939], [4.195, 2.248, 6.448], [9.213, 5.822, 5.863], [9.158, 5.789, 7.49], [7.079, 2.787, 11.19], [9.852, 1.128, 6.015], [3.897, 6.563, 12.634], [2.003, 2.88, 11.349], [8.248, 0.815, 6.188], [3.086, 7.684, 8.202], [8.273, 8.459, 6.168], [10.147, 2.132, 8.291], [4.027, 6.755, 11.073], [4.489, 3.875, 9.717], [3.798, 1.894, 9.008], [9.883, 0.468, 14.451], [4.926, 0.188, 10.664], [5.033, 5.418, 10.492], [8.988, 1.002, 22.277], [5.064, 9.839, 22.978], [6.28, 8.002, 18.8], [3.79, 2.696, 24.175], [5.264, 6.159, 22.665], [8.392, 9.709, 20.372], [9.345, 7.816, 21.77], [4.315, 6.404, 19.071], [1.551, 8.884, 17.493], [0.681, 2.415, 20.775], [6.079, 0.689, 18.62], [2.684, 7.722, 23.922], [0.122, 4.144, 18.651], [0.896, 4.372, 22.482], [5.158, 2.626, 22.635], [7.618, 0.959, 23.813], [0.226, 6.368, 22.465], [7.606, 6.391, 16.853], [8.557, 4.104, 16.721], [7.977, 7.71, 20.001], [2.444, 4.375, 23.784], [3.245, 9.677, 24.37], [8.692, 3.864, 21.937], [7.022, 6.954, 21.63], [10.325, 2.57, 22.742], [1.688, 1.069, 19.61], [5.863, 8.108, 23.467], [6.712, 5.947, 24.162], [3.65, 4.279, 22.139], [6.178, 4.345, 22.258], [3.171, 5.682, 14.957], [8.578, 9.48, 23.775], [0.989, 8.317, 23.012], [1.145, 8.104, 19.128], [5.582, 2.527, 20.553], [7.084, 0.706, 20.375], [7.157, 4.098, 20.368], [7.839, 7.581, 23.336], [4.63, 9.072, 17.054], [8.986, 2.629, 24.295], [4.999, 6.082, 17.248], [1.313, 2.705, 24.347], [1.414, 6.131, 24.226], [0.968, 0.713, 22.807], [3.477, 0.58, 18.659], [6.122, 7.839, 16.608], [6.47, 3.605, 18.468], [5.398, 5.515, 20.348], [10.075, 9.809, 22.214], [3.717, 7.749, 22.264], [9.634, 7.604, 18.808], [6.39, 4.626, 16.774], [6.001, 0.016, 24.553], [9.409, 5.694, 17.813], [8.21, 5.607, 19.559], [2.858, 2.873, 19.451], [0.588, 6.19, 16.969], [4.745, 9.527, 19.026], [4.714, 2.376, 18.669], [5.555, 9.657, 20.855], [7.75, 4.273, 23.66], [0.824, 9.764, 20.329], [6.281, 0.898, 22.248], [0.945, 6.257, 20.577], [8.182, 2.286, 19.834], [6.511, 2.712, 24.143], [9.142, 6.005, 23.672], [3.667, 0.9, 22.299], [3.869, 5.987, 24.184], [1.469, 4.276, 20.16], [2.543, 1.096, 23.946], [2.691, 5.359, 18.858], [6.738, 0.466, 14.381], [3.091, 8.336, 14.515], [4.69, 0.905, 14.958], [3.316, 8.114, 19.475], [5.49, 7.113, 14.726], [7.275, 9.035, 15.607], [2.855, 10.385, 15.975], [0.407, 3.969, 15.032], [1.826, 3.457, 12.829], [0.64, 7.639, 14.959], [6.521, 3.978, 14.945], [8.689, 4.0, 14.227], [0.816, 1.338, 17.973], [7.728, 7.852, 13.615], [9.241, 2.166, 17.749], [4.411, 3.176, 13.956], [4.462, 3.384, 16.956], [9.11, 6.124, 13.865], [2.198, 4.439, 16.696]]}, "notes_on_the_results": {"known_limit": "Where our DFT code holds a lanthanide's 4f shell in the core, it uses pslibrary's PAW files with an added f projector. That projector was set by agreement with VASP, so a repeat in VASP isn't wholly independent. "}, "run_times": ["melt and quench of 2 cells with the learned potential PET-MAD, 64 runs (163 atoms): 4,009 to 5,451 s each on 4 vCPUs (AMD EPYC).", "r²SCAN relaxation in our DFT code, 128 runs (163 atoms): 138 to 1,197 s each on 16 vCPUs (AMD EPYC, Intel Xeon).", "HSE06 single point in our DFT code, 4 runs (163 atoms): 580 to 788 s each on 16 vCPUs (AMD EPYC)."]}